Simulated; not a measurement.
{"formula": "BaInSn3", "space_group": "Cmcm", "property": "relaxed structure and formation energy", "method": {"name": "r²SCAN", "program": "dft", "known_error": "On alloys and other crystals with few anions or none in our tests, it missed measured formation enthalpies by 0.05 eV per atom and volumes by 1.5% on average. Its competing phases and elements may have used any of our builds. Put on one zero, their energies agreed within 0.13 meV per atom in nine of ten, but about one magnetic run in fifty ended in another state."}, "notes": ["A learned potential took the relaxation's first steps, and DFT finished it. No distortion of lower symmetry was looked for, except any that an order of spins or orbitals brings, so the crystal may be unstable against one.", "The values with spin–orbit coupling rest on a further run, with no atom moved. All the others leave it out.", "The hull is built from a list of measured and predicted phases of these elements, in the same method. Most of those were relaxed by a learned potential and then loosely by DFT, which in a few left the potential's cell as it was.", "The states at the Fermi level are averaged over about 0.1 eV.", "A label such as Sn1 counts that element's sites, in the structure's order.", "The formation energy is relative to bcc Ba, tetragonal In and grey Sn.", "Our list of phases has no other structure of this formula, so none was compared.", "r²SCAN puts grey tin, the reference for Sn, about 0.1 eV per atom too far below white tin, the metal (against the real difference in Mehl et al., arXiv:2010.07168). So a metal's formation energy can be about 0.1 eV too high for each Sn atom, as our fit to measured intermetallics also finds, with a wide scatter. That changes its energy above the hull only where elemental Sn is a competing phase."], "structure": {"cell": {"a": 7.854, "b": 10.696, "c": 7.618}, "sites": [["Ba", "4c", 0, 0.244, 0.25], ["In", "4c", 0, 0.6211, 0.25], ["Sn", "4c", 0, 0.8898, 0.25], ["Sn", "8e", 0.2585, 0, 0]], "relaxed_in": "r²SCAN", "before_relaxation": {"source": "a calculated one from the Alexandria database", "space_group": "Cmcm", "cell": {"a": 7.987, "b": 10.858, "c": 7.538}, "sites": [["Ba", "4c", 0, 0.2434, 0.25], ["In", "4c", 0, 0.6266, 0.25], ["Sn", "4c", 0, 0.8931, 0.25], ["Sn", "8e", 0.2627, 0, 0]]}}, "values": {"formation_energy_eV_per_atom": -0.4, "energy_above_hull_meV_per_atom": 41, "cohesive_energy_eV_per_atom": 3.24, "band_gap_eV": 0.0, "states_at_fermi_level_per_eV_per_atom": 0.38, "unenhanced_sommerfeld_coefficient_mJ_per_K2_per_mol_of_atoms": 0.89, "density_g_per_cm3": 6.31, "volume_Å3_per_atom": 32.0, "magnetic_order": "none", "formation_energy_with_spin_orbit_eV_per_atom": -0.402, "band_gap_with_spin_orbit_eV": 0.0, "states_at_fermi_level_with_spin_orbit_per_eV_per_atom": 0.38, "dimensions_of_bonding": 3, "is_polar": false, "nearest_neighbours_Å": {"In–Sn": 2.87, "Ba–Sn": 3.79}, "neighbours": {"Ba": "13 Sn at 3.79 to 4.23 Å and 5 In (1 at 4.03, 2 at 4.07 and 2 at 4.14 Å)", "In": "5 Sn (1 at 2.87 and 4 at 2.98 Å) and 5 Ba (1 at 4.03, 2 at 4.07 and 2 at 4.14 Å)", "Sn1": "1 In at 2.87 Å, 4 Sn at 3.02 Å and 5 Ba (1 at 3.79, 2 at 4.07 and 2 at 4.23 Å)", "Sn2": "2 In at 2.98 Å, 2 Sn at 3.02 Å and 4 Ba (2 at 3.82 and 2 at 3.84 Å) [3 more Sn at 3.79 to 3.81 Å]"}, "lowest_mixture_of_other_formulas": [{"formula": "BaSn2", "space_group": "P-3m1", "share_of_atoms": 0.45, "formation_energy_eV_per_atom": -0.696, "structure_is_from": "the Materials Project"}, {"formula": "Sn", "share_of_atoms": 0.3}, {"formula": "BaIn4", "space_group": "I4/mmm", "share_of_atoms": 0.25, "formation_energy_eV_per_atom": -0.513, "structure_is_from": "the Materials Project"}], "energy_above_that_mixture_meV_per_atom": 41}, "notes_on_the_results": {"notes": ["The relaxed crystal is itself among the listed phases, one from Alexandria.", "No moments survive from a start with parallel spins."]}, "run_times": {"relaxation_and_ground_state": ["The learned potential PET-MAD, first guess at the structure, which DFT may not use (10 atoms): 12 s on 4 vCPUs (AMD EPYC).", "r²SCAN single point, 4 runs (10 atoms): from 12 s (36 k-points, spin-polarised) to 28 s (288 k-points) on 4 vCPUs (AMD EPYC), summing to 73 s.", "r²SCAN relaxation, 2 runs (10 atoms): 14 s (128 k-points, 5 steps) and 22 s (288 k-points, 6 steps) on 16 vCPUs (AMD EPYC).", "r²SCAN single point with band energies (10 atoms, 144 k-points, bands at 140 k-points): 18 s on 16 vCPUs (AMD EPYC).", "r²SCAN single point with density of states (10 atoms, 64 k-points, 512-point k-mesh for the density of states): 14 s on 16 vCPUs (AMD EPYC).", "r²SCAN+SOC single point with density of states (10 atoms, 64 k-points, 512-point k-mesh for the density of states): 39 s on 16 vCPUs (AMD EPYC).", "Together these used 34 vCPU-minutes."]}}